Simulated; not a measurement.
{"formula": "HoIrGe", "space_group": "Pnma", "property": "plasma frequency and Fermi velocity", "method": {"name": "r²SCAN", "program": "Our DFT code and BoltzTraP2 26.3.1", "known_error": "In our tests on 28 metals, its plasma frequencies missed the measured ones by 13% in the median and were mostly too high, most of all in the magnets Fe and FeSn, at 1.7 and 2.6 times the measured."}, "notes": ["BoltzTraP2 interpolated the bands from 168 irreducible k-points. The sums over the Fermi surface are at 300 K, without spin–orbit coupling. The plasma frequency is Drude's, unscreened. All electrons are taken to have one mean free path λ, which isn't calculated. Correlations that make electrons heavier are left out.", "The remaining notes are on the crystal's structure and ground state.", "Ho is calculated as trivalent, with its 4f electrons held in the core, so their moment and levels are left out. Its PAW file is pslibrary's, regenerated with an added f projector that was set by agreement with VASP.", "The ground state's values with spin–orbit coupling are our DFT code's without it, plus the changes that VASP finds in r²SCAN, since our DFT code can't add it with our PAW files that hold 4f electrons in the core."], "values": {"plasma_frequency_eV": 2.73, "rms_fermi_velocity_1e5_m_per_s": 4.15, "resistivity_times_mean_free_path_1e-16_ohm_m2": 29.1, "lowest_plasma_frequency_eV": 2.2, "highest_plasma_frequency_eV": 3.01, "resistivity_times_mean_free_path_along_best_axis_1e-16_ohm_m2": 22.4, "resistivity_times_mean_free_path_along_worst_axis_1e-16_ohm_m2": 39.0}, "structure": {"cell": {"a": 6.823, "b": 4.273, "c": 7.558}, "sites": [["Ho", "4c", 0.0048, 0.25, 0.1922], ["Ir", "4c", 0.1601, 0.25, 0.5647], ["Ge", "4c", 0.2918, 0.25, 0.8892]], "relaxed_in": "r²SCAN", "starting_structure": "a calculated one from the Materials Project"}, "ground_state": {"method": "r²SCAN", "program": "our DFT code", "energy_above_hull_meV_per_atom": 0, "magnetic_order_without_4f_moments": "none"}, "notes_on_the_results": {"notes": ["The plasma frequency is 3.01 eV along b, 2.90 along c and 2.20 along a, with a root mean square of 2.73. On their own k-mesh, these sums have 0.30 states per eV and atom at the Fermi level.", "The resistivity times λ is 22.4 × 10⁻¹⁶ Ω m² along b, 30.5 along c and 39.0 along a, with a harmonic mean of 29.1."]}, "run_times": {"this_property": ["Our DFT code, r²SCAN single point with band energies, 3 runs (12 atoms, 224 k-points): from 12 s (bands at 69 k-points) to 20 s (bands at 320 k-points) on 16 vCPUs (AMD EPYC), summing to 47 s.", "BoltzTraP2, band interpolation and Boltzmann transport, 2 runs (12 atoms, 6 bands): 3 s (69 irreducible k-points) and 3 s (168 irreducible k-points) on 4 vCPUs (AMD EPYC).", "Together these used 13 vCPU-minutes."]}}